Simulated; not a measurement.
{"formula": "Sn3O2F2", "space_group": "Pnma", "property": "band gap", "method": {"name": "HSE06, without phonons or spin–orbit coupling, but for the values that name the coupling", "program": "dft", "known_error": "In our tests on 31 oxides and halides of Zn, Cd, Ga, In, Ge, Sn or Sb, HSE06's gap was nearly always narrower than the measured one, by 0.55 eV on average."}, "notes": ["HSE06's band edges were sought on its k-mesh, at points where the ground state's bands lie at or near their edges, and where its own levels pointed to a narrower gap. So a place that symmetry doesn't fix is usually taken from those bands, and is only rough.", "The change that spin–orbit coupling makes to the gap is from HSE06 made self-consistent with it.", "Coordinates of k are in the reciprocal axes of the conventional cell."], "structure": {"cell": {"a": 12.172, "b": 5.303, "c": 8.648}, "sites": [["Sn", "4c", 0.0829, 0.25, 0.1918], ["Sn", "4c", 0.0678, 0.25, 0.5973], ["Sn", "4c", 0.2812, 0.25, 0.8703], ["O", "8d", 0.0781, 0.0019, 0.3942], ["F", "4c", 0.2481, 0.25, 0.2386], ["F", "4c", 0.3381, 0.25, 0.6458]], "relaxed_in": "r²SCAN+rVV10", "starting_structure": "a calculated one from the Materials Project"}, "values": {"band_gap_eV": 3.21, "gap_type": "indirect", "valence_top_at": "zone-boundary point k = (0, 0.5, 0.5)", "conduction_bottom_at": "near k = (0, 0.43, 0)", "least_direct_gap_eV": 3.39, "least_direct_gap_at": "near k = (0, 0.39, 0.09)", "band_gap_with_spin_orbit_eV": 3.2, "least_direct_gap_with_spin_orbit_eV": 3.38}, "ground_state": {"method": "r²SCAN+rVV10", "program": "dft", "energy_above_hull_meV_per_atom": 84, "band_gap_eV": 2.63, "band_gap_with_spin_orbit_eV": 2.62, "magnetic_order": "none"}, "run_times": {"this_property": ["HSE06 single point with band energies (28 atoms, 30 k-points, bands at 11 k-points): 39 s on 32 vCPUs (AMD EPYC).", "HSE06 single point with band energies (28 atoms, 8 k-points, bands at 2 k-points): 16 s on 16 vCPUs (AMD EPYC).", "HSE06+SOC single point with band energies (28 atoms, 8 k-points, bands at 2 k-points): 2.3 min on 32 vCPUs (Intel Xeon).", "Together these used 98 vCPU-minutes."]}}